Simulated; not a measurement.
{"material": "amorphous HfMgO₃ on monolayer MoTe₂", "family": "amorphous insulators on monolayer channels", "design": {"channel": "MoTe2", "host": "Hf", "guest": "Mg", "share": 0.5, "nitrogen": 0}, "what": "one periodic stack of amorphous HfMgO₃ and monolayer MoTe₂, with two interfaces", "formula": "Hf30Mg30Mo12H8O94Te24", "method": "A stack is periodic, with one perfect trigonal prismatic sheet of 12 formula units between the two faces of a film of the insulator. The film was melted and quenched alone by the learned potential PET-MAD, with every mass set to 25 u, and four hydrogens on each face, which extra anions balance (two H₂O in an oxide). Restraints kept it within 21 Å, the anions apart, and each hydrogen on an anion near its face. That potential, with D3's dispersion, laid the sheet on the film and set the stack's height. Then r²SCAN+rVV10 relaxed its atoms for up to about eight steps at Γ, and r²SCAN at one other k-point lined up the sheet and the film's middle by the potentials at their atoms. The insulator's edges are medians over 6 cells of the glass alone, which PET-MAD quenched and r²SCAN relaxed. They are from PBE0 with 1/ε∞ of exact exchange, in one snapshot of PET-MAD's zero-point and 300 K vibrations. The sheet is cut from the 2H crystal, as r²SCAN+rVV10 relaxes that. Its edges are the free sheet's in HSE06, each moved as spin–orbit coupling moves r²SCAN's. The code is our DFT code, but for the crystal, the spin–orbit shifts and the glass's ε∞, which are VASP's.", "check_against_measurements": {"summary": "This method failed its check, against 20 barriers for holes by photoemission on MoS₂ and WS₂ of one or more layers. A change of insulator was 1.31 eV off (root mean square), where 0.5 was allowed and predicting no change gives 1.28. The values were 1.0 eV off, and the worst, one each of TiO₂ and ZnO, 2.5 eV. Three changes of channel on silica were 0.95 eV off, against 0.57. Six conduction edges by internal photoemission were from 0.4 eV too low to 1.4 eV too high. These figures are from before hydrogen was tethered to the anions in the melt. The channel's gap, which the barrier for electrons subtracts, is unchecked, as are the density, the permittivity and the bonds.", "properties": {}}, "caveats": ["The barriers rest on the dipoles of the film's faces, which the potential and the assumed amount of hydrogen set, and the standard errors leave that out. The potential feels no long-range field, and nothing keeps a film unpolarised. So a stack's barriers are for the film's middle, between faces whose own can differ by 2 eV. An insulator that is grown on a sheet may meet it quite differently, and its screening of the sheet's gap isn't included.", "A stack has a gap if r²SCAN gives it over 0.3 eV at its one k-point. The others are averaged in, and the mean is unsound if they are the majority.", "By our own rule, a cell is partly crystallised if its cations' strongest Bragg peak is over half a perfect crystal's. Glassy ones have 0.15 to 0.4 of it, and some lie between.", "The hybrid's gaps of these glasses can miss those of real films by about 2 eV either way. Silica's is 9.9 eV against a measured 8.9 (Afanas'ev and Stesmans, 2000).", "The quick quench leaves defects in some films, such as molecules of water, or silicon with under four anions."], "this_stack": {"electron_barrier_ev": 2.653, "hole_barrier_ev": 2.141, "r2scan_gap_at_one_k_point_ev": 1.522}, "mean_of_all_stacks": {"electron_barrier_ev": 2.432, "hole_barrier_ev": 2.361, "percent_with_a_gap": 100.0}, "partly_crystallised": false, "strongest_bragg_peak_of_the_cations": 0.305, "closest_pair_across_without_hydrogen": {"atoms": "Te–O", "angstrom": 3.12}, "hydrogens_on_no_anion": 0, "oxygens_with_two_or_more_hydrogens": 0, "quench_ps": 14.1, "structure_from_learned_potential": {"lattice_angstrom": [[12.271, 0.0, 0.0], [-6.135, 10.627, 0.0], [0.0, 0.0, 24.326]], "sites_fractional": [["Mo", 0.183, 0.6661, 0.0757], ["Te", 0.8513, 0.333, 0.0021], ["Te", 0.8499, 0.3337, 0.1496], ["Mo", 0.3511, 0.0009, 0.0752], ["Te", 0.0171, 0.6662, 0.0016], ["Te", 0.0164, 0.665, 0.1499], ["Mo", 0.1843, 0.1667, 0.0767], ["Te", 0.8502, 0.8312, 0.0051], ["Te", 0.8517, 0.8326, 0.1499], ["Mo", 0.3482, 0.4996, 0.0755], ["Te", 0.0161, 0.1646, 0.0045], ["Te", 0.0178, 0.1674, 0.1509], ["Mo", 0.5161, 0.8337, 0.0775], ["Te", 0.1827, 0.4999, 0.001], ["Te", 0.1835, 0.5006, 0.1501], ["Mo", 0.5168, 0.334, 0.0752], ["Te", 0.1835, 0.0001, 0.0021], ["Te", 0.1856, 0.0001, 0.1498], ["Mo", 0.6821, 0.6641, 0.0773], ["Te", 0.3485, 0.3327, 0.0016], ["Te", 0.3509, 0.3355, 0.1491], ["Mo", 0.8497, 0.9996, 0.078], ["Te", 0.5178, 0.6679, 0.004], ["Te", 0.5134, 0.6643, 0.1499], ["Mo", 0.6839, 0.1672, 0.0761], ["Te", 0.3506, 0.8326, 0.002], ["Te", 0.3485, 0.8339, 0.1496], ["Mo", 0.8498, 0.5, 0.0755], ["Te", 0.5182, 0.1676, 0.0009], ["Te", 0.5171, 0.1673, 0.1491], ["Mo", 0.019, 0.8326, 0.0764], ["Te", 0.6832, 0.5002, 0.0012], ["Te", 0.6833, 0.4977, 0.1503], ["Mo", 0.0175, 0.3342, 0.0766], ["Te", 0.6835, 0.9985, 0.0038], ["Te", 0.6831, 0.0007, 0.1511], ["Hf", 0.4003, 0.0394, 0.6229], ["O", 0.8601, 0.1816, 0.7904], ["Hf", 0.3034, 0.6141, 0.8513], ["Hf", 0.4364, 0.4338, 0.6896], ["Hf", 0.9355, 0.6, 0.4601], ["O", 0.8017, 0.1995, 0.5336], ["O", 0.8666, 0.4732, 0.5253], ["O", 0.3644, 0.4391, 0.3237], ["Hf", 0.8801, 0.3715, 0.6802], ["Mg", 0.4486, 0.5447, 0.3951], ["O", 0.833, 0.1501, 0.4238], ["Hf", 0.4406, 0.3103, 0.5517], ["Hf", 0.9093, 0.6666, 0.6816], ["O", 0.8303, 0.3125, 0.3333], ["O", 0.9907, 0.4798, 0.7891], ["Mg", 0.568, 0.3252, 0.8659], ["O", 0.2443, 0.9098, 0.3332], ["O", 0.0459, 0.2493, 0.3488], ["Hf", 0.1158, 0.6864, 0.8012], ["Hf", 0.7044, 0.2898, 0.5432], ["O", 0.1991, 0.43, 0.841], ["O", 0.8177, 0.9154, 0.8774], ["O", 0.3351, 0.5183, 0.6664], ["O", 0.4018, 0.4906, 0.7693], ["O", 0.0403, 0.3532, 0.7137], ["O", 0.3424, 0.1879, 0.2706], ["O", 0.178, 0.6564, 0.8742], ["O", 0.9915, 0.132, 0.6496], ["Mg", 0.5715, 0.8569, 0.6468], ["O", 0.5251, 0.4099, 0.6235], ["Mg", 0.7303, 0.7356, 0.4529], ["O", 0.3351, 0.0019, 0.4521], ["O", 0.7976, 0.7364, 0.3681], ["O", 0.1282, 0.5489, 0.3325], ["O", 0.9064, 0.6216, 0.3077], ["O", 0.329, 0.6568, 0.5069], ["O", 0.5198, 0.1751, 0.8258], ["O", 0.2494, 0.869, 0.7964], ["O", 0.5028, 0.3392, 0.736], ["Mg", 0.8619, 0.7567, 0.8135], ["Mg", 0.4646, 0.0061, 0.5037], ["Mg", 0.6324, 0.3669, 0.675], ["Hf", 0.9715, 0.9747, 0.5089], ["Mg", 0.7503, 0.0288, 0.4936], ["O", 0.2765, 0.1261, 0.777], ["O", 0.673, 0.0238, 0.865], ["O", 0.0536, 0.9879, 0.3738], ["Hf", 0.0355, 0.3372, 0.801], ["O", 0.5186, 0.1582, 0.552], ["O", 0.73, 0.8558, 0.6523], ["O", 0.0689, 0.7523, 0.7276], ["O", 0.6731, 0.7131, 0.258], ["Hf", 0.5274, 0.5316, 0.8292], ["O", 0.5564, 0.2332, 0.3655], ["O", 0.6527, 0.6645, 0.5385], ["Mg", 0.7514, 0.5783, 0.5461], ["Mg", 0.6298, 0.3724, 0.4329], ["O", 0.0167, 0.9342, 0.8098], ["O", 0.9951, 0.4719, 0.4256], ["Mg", 0.2782, 0.2856, 0.7993], ["O", 0.8282, 0.9711, 0.7556], ["Hf", 0.9335, 0.0678, 0.3883], ["O", 0.3187, 0.7376, 0.4058], ["O", 0.1741, 0.2819, 0.5838], ["Mg", 0.7113, 0.813, 0.323], ["O", 0.2507, 0.2873, 0.6859], ["Hf", 0.4781, 0.6302, 0.5254], ["O", 0.0738, 0.9816, 0.6877], ["Mg", 0.9091, 0.1414, 0.7149], ["Mg", 0.7242, 0.5549, 0.3403], ["O", 0.2772, 0.6605, 0.7743], ["O", 0.8, 0.4984, 0.7153], ["O", 0.5257, 0.1835, 0.6724], ["O", 0.5853, 0.6168, 0.6921], ["Hf", 0.0413, 0.5186, 0.5713], ["O", 0.5854, 0.4589, 0.287], ["O", 0.8523, 0.6914, 0.4844], ["Mg", 0.4012, 0.0392, 0.3721], ["O", 0.7426, 0.2923, 0.746], ["O", 0.034, 0.892, 0.2753], ["Hf", 0.1518, 0.9459, 0.7514], ["Hf", 0.6826, 0.1632, 0.8122], ["Hf", 0.4529, 0.3248, 0.3329], ["O", 0.4904, 0.7277, 0.5928], ["O", 0.6178, 0.398, 0.5163], ["Mg", 0.8872, 0.1684, 0.5966], ["Hf", 0.6951, 0.1817, 0.3816], ["Hf", 0.1631, 0.3877, 0.6446], ["O", 0.8505, 0.0092, 0.5547], ["O", 0.4723, 0.63, 0.876], ["O", 0.3939, 0.4458, 0.5316], ["O", 0.3079, 0.1553, 0.3704], ["O", 0.6726, 0.7254, 0.8115], ["Mg", 0.9017, 0.9504, 0.629], ["Mg", 0.6635, 0.6868, 0.619], ["O", 0.3263, 0.8946, 0.5607], ["O", 0.9774, 0.2063, 0.8744], ["O", 0.5484, 0.9987, 0.3707], ["Hf", 0.9785, 0.7971, 0.3491], ["Mg", 0.2019, 0.8536, 0.5008], ["O", 0.4251, 0.3578, 0.8569], ["O", 0.8198, 0.6735, 0.6153], ["O", 0.8361, 0.7444, 0.7318], ["Mg", 0.2078, 0.7418, 0.3495], ["O", 0.7489, 0.3274, 0.8562], ["O", 0.9383, 0.6494, 0.8247], ["O", 0.0738, 0.1346, 0.4663], ["O", 0.5456, 0.6933, 0.4472], ["Hf", 0.2198, 0.0822, 0.4406], ["Mg", 0.2012, 0.0362, 0.3085], ["O", 0.5467, 0.0431, 0.7563], ["O", 0.8119, 0.9875, 0.3333], ["Mg", 0.3346, 0.7369, 0.5781], ["Hf", 0.6964, 0.7886, 0.7318], ["Hf", 0.4416, 0.1515, 0.7505], ["Mg", 0.1981, 0.4225, 0.3444], ["O", 0.8015, 0.4989, 0.4007], ["O", 0.567, 0.9333, 0.4765], ["Hf", 0.1928, 0.5659, 0.4526], ["O", 0.5296, 0.7181, 0.3444], ["O", 0.0474, 0.9853, 0.5816], ["Hf", 0.5036, 0.8259, 0.4065], ["O", 0.0886, 0.2017, 0.7831], ["O", 0.6761, 0.4985, 0.8317], ["Mg", 0.6324, 0.1112, 0.6858], ["O", 0.1055, 0.6621, 0.5056], ["Mg", 0.9152, 0.3092, 0.47], ["O", 0.8293, 0.9265, 0.4503], ["O", 0.6998, 0.2607, 0.4539], ["Mg", 0.3891, 0.6294, 0.7268], ["O", 0.5454, 0.4531, 0.3963], ["Hf", 0.9441, 0.4948, 0.3469], ["O", 0.5279, 0.8025, 0.7273], ["O", 0.0501, 0.7075, 0.3951], ["O", 0.451, 0.8223, 0.8468], ["O", 0.2011, 0.5732, 0.6075], ["O", 0.7447, 0.3444, 0.6221], ["O", 0.9749, 0.5548, 0.6417], ["O", 0.3113, 0.9961, 0.6973], ["O", 0.2658, 0.4671, 0.4221], ["O", 0.803, 0.1773, 0.6672], ["Mg", 0.5106, 0.5751, 0.2824], ["O", 0.3168, 0.2289, 0.4886], ["O", 0.9854, 0.3558, 0.6114], ["Mg", 0.4133, 0.8648, 0.7708], ["O", 0.5215, 0.9766, 0.635], ["O", 0.3235, 0.1545, 0.6007], ["O", 0.0937, 0.9196, 0.48], ["Hf", 0.158, 0.1297, 0.6352], ["O", 0.0897, 0.4176, 0.5073], ["Mg", 0.6194, 0.8278, 0.86], ["Hf", 0.8135, 0.4669, 0.8005], ["Hf", 0.9435, 0.0484, 0.8186], ["Mg", 0.2073, 0.3239, 0.504], ["H", 0.0349, 0.843, 0.2446], ["H", 0.727, 0.6899, 0.2391], ["H", 0.979, 0.2576, 0.3313], ["H", 0.3634, 0.2029, 0.2323], ["H", 0.8472, 0.9158, 0.9142], ["H", 0.0427, 0.2339, 0.9018], ["H", 0.4402, 0.8783, 0.871], ["H", 0.7502, 0.0618, 0.886]]}, "structure_after_r2scan": {"lattice_angstrom": [[12.271, 0.0, 0.0], [-6.135, 10.627, 0.0], [0.0, 0.0, 24.326]], "sites_fractional": [["Mo", 0.2289, 0.709, 0.0726], ["Te", 0.8971, 0.378, 0.9991], ["Te", 0.8963, 0.3785, 0.1474], ["Mo", 0.396, 0.045, 0.0727], ["Te", 0.0632, 0.7103, 0.9983], ["Te", 0.0635, 0.7089, 0.1476], ["Mo", 0.2308, 0.2086, 0.0746], ["Te", 0.8981, 0.8774, 0.0033], ["Te", 0.8953, 0.8751, 0.1472], ["Mo", 0.3928, 0.5443, 0.0718], ["Te", 0.0653, 0.2106, 0.0026], ["Te", 0.0646, 0.212, 0.1487], ["Mo", 0.5641, 0.8799, 0.0734], ["Te", 0.2275, 0.543, 0.9975], ["Te", 0.2298, 0.5449, 0.1476], ["Mo", 0.5651, 0.3793, 0.0732], ["Te", 0.2294, 0.0437, 0.9988], ["Te", 0.2302, 0.0413, 0.1478], ["Mo", 0.7265, 0.7073, 0.074], ["Te", 0.3954, 0.3764, 0.9995], ["Te", 0.3983, 0.381, 0.1461], ["Mo", 0.8958, 0.0453, 0.0753], ["Te", 0.5626, 0.7123, 0.9994], ["Te", 0.558, 0.7092, 0.1461], ["Mo", 0.7297, 0.2116, 0.0735], ["Te", 0.3966, 0.8777, 0.999], ["Te", 0.3955, 0.8776, 0.1466], ["Mo", 0.8962, 0.5451, 0.073], ["Te", 0.5634, 0.2123, 0.9988], ["Te", 0.5626, 0.2114, 0.1473], ["Mo", 0.066, 0.8763, 0.0739], ["Te", 0.7299, 0.5449, 0.9986], ["Te", 0.7302, 0.5434, 0.1482], ["Mo", 0.0643, 0.3794, 0.0739], ["Te", 0.7325, 0.0466, 0.0005], ["Te", 0.7286, 0.0453, 0.1487], ["Hf", 0.3879, 0.0373, 0.6164], ["O", 0.8254, 0.1486, 0.7938], ["Hf", 0.2914, 0.5689, 0.8239], ["Hf", 0.4171, 0.4213, 0.6915], ["Hf", 0.9374, 0.592, 0.4665], ["O", 0.8041, 0.1999, 0.5369], ["O", 0.8763, 0.4567, 0.5276], ["O", 0.374, 0.4492, 0.3257], ["Hf", 0.8739, 0.3568, 0.6853], ["Mg", 0.4565, 0.5502, 0.3976], ["O", 0.8399, 0.1638, 0.4295], ["Hf", 0.4393, 0.3057, 0.5527], ["Hf", 0.8856, 0.6472, 0.6827], ["O", 0.833, 0.3109, 0.337], ["O", 0.9576, 0.4428, 0.7745], ["Mg", 0.5466, 0.2994, 0.8642], ["O", 0.2236, 0.9057, 0.3355], ["O", 0.0507, 0.2563, 0.3504], ["Hf", 0.0995, 0.6555, 0.7905], ["Hf", 0.7075, 0.2907, 0.5471], ["O", 0.18, 0.3797, 0.8286], ["O", 0.7717, 0.8906, 0.8855], ["O", 0.2942, 0.4704, 0.6593], ["O", 0.3883, 0.4917, 0.7683], ["O", 0.0123, 0.3076, 0.7185], ["O", 0.3387, 0.2025, 0.2687], ["O", 0.1572, 0.5932, 0.8546], ["O", 0.9897, 0.1158, 0.6555], ["Mg", 0.5785, 0.8643, 0.646], ["O", 0.5059, 0.3891, 0.6272], ["Mg", 0.742, 0.7482, 0.4588], ["O", 0.3341, 0.0099, 0.4468], ["O", 0.8113, 0.7457, 0.3726], ["O", 0.1316, 0.552, 0.335], ["O", 0.9205, 0.6289, 0.3151], ["O", 0.3378, 0.6726, 0.5101], ["O", 0.4899, 0.15, 0.8231], ["O", 0.2247, 0.8421, 0.7921], ["O", 0.482, 0.3249, 0.7401], ["Mg", 0.8281, 0.7119, 0.8137], ["Mg", 0.4756, 0.0332, 0.4952], ["Mg", 0.6154, 0.3496, 0.6775], ["Hf", 0.9919, 0.0086, 0.5171], ["Mg", 0.7534, 0.0329, 0.4962], ["O", 0.2439, 0.0941, 0.7811], ["O", 0.6249, 0.9881, 0.8648], ["O", 0.0596, 0.0033, 0.3744], ["Hf", 0.002, 0.3022, 0.8029], ["O", 0.5157, 0.1653, 0.5552], ["O", 0.7235, 0.8458, 0.657], ["O", 0.0476, 0.7342, 0.7246], ["O", 0.686, 0.7272, 0.2592], ["Hf", 0.5047, 0.5017, 0.8275], ["O", 0.5623, 0.2394, 0.362], ["O", 0.6508, 0.6694, 0.5383], ["Mg", 0.7421, 0.5789, 0.5466], ["Mg", 0.6261, 0.368, 0.4357], ["O", 0.9756, 0.8964, 0.8154], ["O", 0.0058, 0.4719, 0.4297], ["Mg", 0.2352, 0.2483, 0.8031], ["O", 0.7891, 0.9385, 0.7604], ["Hf", 0.9386, 0.0792, 0.3931], ["O", 0.3234, 0.7432, 0.407], ["O", 0.1491, 0.2358, 0.582], ["Mg", 0.7251, 0.8207, 0.3271], ["O", 0.2386, 0.2478, 0.692], ["Hf", 0.4736, 0.6281, 0.5271], ["O", 0.0247, 0.9401, 0.694], ["Mg", 0.8847, 0.107, 0.7186], ["Mg", 0.7355, 0.5618, 0.3471], ["O", 0.2482, 0.6362, 0.753], ["O", 0.7771, 0.4769, 0.7158], ["O", 0.5016, 0.1679, 0.6731], ["O", 0.5665, 0.5969, 0.6871], ["Hf", 0.068, 0.5353, 0.5824], ["O", 0.5997, 0.4732, 0.2897], ["O", 0.8477, 0.6778, 0.4858], ["Mg", 0.3987, 0.0436, 0.369], ["O", 0.7146, 0.2642, 0.7442], ["O", 0.0276, 0.8981, 0.278], ["Hf", 0.1117, 0.917, 0.7573], ["Hf", 0.6488, 0.1317, 0.8098], ["Hf", 0.4631, 0.3337, 0.3321], ["O", 0.4891, 0.7201, 0.5978], ["O", 0.6232, 0.4014, 0.5198], ["Mg", 0.8791, 0.1594, 0.6005], ["Hf", 0.6933, 0.1788, 0.3851], ["Hf", 0.1281, 0.3122, 0.6519], ["O", 0.8493, 0.0085, 0.56], ["O", 0.4389, 0.5912, 0.8735], ["O", 0.3904, 0.4449, 0.5371], ["O", 0.3152, 0.1617, 0.3671], ["O", 0.6465, 0.6988, 0.8134], ["Mg", 0.8947, 0.9288, 0.6342], ["Mg", 0.6519, 0.6836, 0.6187], ["O", 0.3297, 0.9123, 0.5509], ["O", 0.9494, 0.1807, 0.8775], ["O", 0.5452, 0.0008, 0.3697], ["Hf", 0.9957, 0.8069, 0.3543], ["Mg", 0.198, 0.8579, 0.495], ["O", 0.401, 0.3286, 0.8546], ["O", 0.8073, 0.6666, 0.616], ["O", 0.8032, 0.7116, 0.7339], ["Mg", 0.2061, 0.7415, 0.3526], ["O", 0.721, 0.297, 0.8544], ["O", 0.9221, 0.6171, 0.8209], ["O", 0.0847, 0.1583, 0.4658], ["O", 0.5492, 0.7001, 0.4496], ["Hf", 0.2241, 0.0942, 0.4379], ["Mg", 0.1959, 0.0478, 0.3076], ["O", 0.5158, 0.0203, 0.7515], ["O", 0.8025, 0.9939, 0.3437], ["Mg", 0.362, 0.7783, 0.5758], ["Hf", 0.6624, 0.7582, 0.7333], ["Hf", 0.4112, 0.1345, 0.7494], ["Mg", 0.2055, 0.4294, 0.3479], ["O", 0.8046, 0.4886, 0.4052], ["O", 0.5716, 0.9411, 0.4756], ["Hf", 0.2009, 0.5752, 0.4571], ["O", 0.5397, 0.724, 0.3462], ["O", 0.0386, 0.9583, 0.5869], ["Hf", 0.5084, 0.8303, 0.4072], ["O", 0.0431, 0.1546, 0.7847], ["O", 0.6606, 0.4797, 0.8329], ["Mg", 0.6173, 0.1066, 0.6836], ["O", 0.1069, 0.664, 0.5116], ["Mg", 0.9333, 0.3212, 0.4809], ["O", 0.8487, 0.9407, 0.4573], ["O", 0.6577, 0.2268, 0.4589], ["Mg", 0.3406, 0.637, 0.6837], ["O", 0.5521, 0.4571, 0.3978], ["Hf", 0.9473, 0.4911, 0.3516], ["O", 0.5008, 0.7791, 0.7182], ["O", 0.0585, 0.7134, 0.4048], ["O", 0.4197, 0.7786, 0.8349], ["O", 0.2252, 0.645, 0.6198], ["O", 0.7321, 0.3228, 0.6272], ["O", 0.9614, 0.5373, 0.6461], ["O", 0.2646, 0.0041, 0.6842], ["O", 0.2751, 0.4793, 0.4251], ["O", 0.789, 0.155, 0.6681], ["Mg", 0.5246, 0.5887, 0.2867], ["O", 0.3294, 0.2402, 0.4844], ["O", 0.9977, 0.3565, 0.6174], ["Mg", 0.3931, 0.8386, 0.7625], ["O", 0.5, 0.9603, 0.6315], ["O", 0.3088, 0.1429, 0.5925], ["O", 0.0969, 0.9389, 0.4811], ["Hf", 0.155, 0.0833, 0.6437], ["O", 0.1108, 0.4326, 0.5166], ["Mg", 0.5835, 0.7921, 0.8622], ["Hf", 0.7895, 0.4382, 0.7986], ["Hf", 0.8993, 0.0115, 0.824], ["Mg", 0.2095, 0.326, 0.5095], ["H", 0.0269, 0.8485, 0.2471], ["H", 0.7406, 0.7008, 0.2432], ["H", 0.9833, 0.2668, 0.3348], ["H", 0.3506, 0.2264, 0.2306], ["H", 0.8052, 0.8644, 0.9153], ["H", 0.0186, 0.2079, 0.903], ["H", 0.3879, 0.8149, 0.8612], ["H", 0.6947, 0.0241, 0.8904]]}, "definitions": "The barrier for holes is the channel's valence edge less the insulator's, and that for electrons is the insulator's conduction edge less the channel's. By our own rule, the glass's valence edge passes over one filled level for every 20 anions, which in oxides usually puts it 0.2 to 0.7 eV under the highest, and with nitrogen can put it further. Its conduction edge passes over up to as many empty levels that are spread over fewer than ten atoms.", "run_times": ["r²SCAN and HSE06 on the channel in our DFT code, 2 runs (3 to 12 atoms): 17 to 235 s each on 16 vCPUs (AMD EPYC, Intel Xeon).", "melt, quench and vibrations of the glass with PET-MAD, 6 runs (110 atoms): 1,648 to 2,528 s each on 4 vCPUs (AMD EPYC).", "r²SCAN relaxation of the glass in our DFT code, 6 runs (110 atoms): 123 to 495 s each on 16 vCPUs (AMD EPYC, Intel Xeon).", "levels of the glass in our DFT code, once with HSE06 and twice with dielectric-dependent PBE0, 6 runs (110 atoms): 381 to 506 s each on 16 vCPUs (AMD EPYC).", "melt and quench of the film with PET-MAD, 16 runs (162 atoms): 2,779 to 4,248 s each on 4 vCPUs (AMD EPYC).", "relaxation of the sheet on the film with PET-MAD and D3, 16 runs (198 atoms): 366 to 785 s each on 4 vCPUs (AMD EPYC, Intel Xeon).", "r²SCAN+rVV10 relaxation of the stack in our DFT code, 15 runs (198 atoms): 132 to 308 s each on 16 vCPUs (AMD EPYC, Intel Xeon).", "r²SCAN+rVV10 relaxation of the stack in our DFT code, with no result as it stopped with an error, 2 runs: 454 to 759 s each on 16 vCPUs (AMD EPYC, Intel Xeon)."]}